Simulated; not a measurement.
{"what": "Modifying a surface, as before an etch: added F, on bare Cu(111)", "coverage": "1 F atom in the cell, which is 1.5 per nm², or 1/12 for each (1×1) cell of the unreconstructed face", "series": "The coverage changes, through 1, 3, 4, 6, 9, 12 and 18 in the cell.", "method": "Plane-wave PAW DFT in our DFT code, with a smooth cutoff centred on 570 eV, a shifted 4×4 mesh, a dipole correction, and Gaussian smearing of 0.2 eV, extrapolated to zero. Slabs and gases were relaxed in r²SCAN+rVV10. RPBE and rev-vdW-DF2 are single points on the r²SCAN+rVV10 structures and lattice, and of those only rev-vdW-DF2 has dispersion. The cell keeps the untreated lattice, so a modified layer can be strained. Energies have no zero-point, thermal or spin–orbit terms, and none is a barrier. Each slab's energy had a search for lower electronic states, spin-polarised ones included. Each gas is the lowest of a few shapes, in each functional's own lowest spin, which needn't be the measured ground state.", "starting_surface": "Cu₆₀, over 65.9 Å². The slab was cut from the bulk crystal, with 5 atomic layers. The lowest 2 are held at the bulk's places.", "search": "Basin hopping with short anneals, on the learned potentials PET-MAD-XS and PET-MAD-S (1.6), which have no spin, tried 7,036 structures, with the added atoms on the surface, in its bonds and beneath it. The lowest structures with other added elements were also tried here, first on a learned potential. The surface's own atoms could move, but none was added or lost. A structure didn't count if a molecule had come off, if two like added atoms had bonded, if one lay among the held atoms, or if it stood over 6 Å above the starting top. DFT calculated 5 of them and relaxed 3, with PET-MAD-S choosing the optimiser's steps. DFT ranked them without spin, apart from the few that had a search for lower states. The lowest in this cell needn't be the real surface's form, nor one that it can reach.", "known_errors": "This kind's check against measurements passed for structures, and missed for energies and levels. In r²SCAN+rVV10, 25 bond lengths of adatoms on metals, Si and Ge were off by a mean 1.3% (0.03 Å), and the commonest site was right in all 30 layers, though for I on Ni(100) the lowest structure was a rebuilt one, and not the measured overlayer. It overbound H, O, Cl and I on metals by a mean 12% of the bond to the free atom (0.41 eV in 14 cases, against a mark of 8%), and by 28% in the four with a halogen. On those 14, rev-vdW-DF2 erred by 12% and RPBE by 5%. They take the lowest calculated coverage, which can be below the measured one. In r²SCAN+rVV10, eight changes of a work function, ionisation energy or electron affinity were off by a mean 38% (0.51 eV, against a mark of 25%), and 11 of 12 measured signs were right. The largest error was 87% (2.6 eV), for O on diamond, where the search found a rebuilt layer that the real surface needn't have. Against nine measured enthalpies of reactions among main-group gases, the bare electronic energies were off by a mean 2% (0.16 eV) in r²SCAN+rVV10, 8% in RPBE, 5% in rev-vdW-DF2 and 2% in HSE06. Against four of tungsten's fluorides, which also lack spin–orbit coupling, r²SCAN+rVV10 overbound by a mean 7% (0.9 eV). Removal energies haven't been checked against measurements, and aren't etch rates. They can jump by several eV between coverages, with how well the hole heals. Of about 1,600 whose remaining atoms another calculation also reached, a fifth were over 10% lower with the rest in its lowest known form. RPBE's removal energies can be far below the others'. In one test each on Si, TiN and HfO₂, relaxing the slabs in RPBE at its own volume raised them by 1, 5 and 19% (up to 0.65 eV), which closed under a fifth of that difference. A second search, twice as hard and from another seed, ended over 0.05 eV a cell above or below the first in 3 of 78 plain overlayers, and in 33 of 76 rebuilt layers. Those 33 differed by a median 3% of the mean reaction energy (0.04 eV), and four by over 10%. On the same structures and one k-point, VASP differed from our DFT code by a mean 0.7% in both 173 reaction energies (0.01 eV) and 100 removal energies (0.03 eV).", "lowest_structure_in_r²SCAN+rVV10": "The added atoms lie on the surface, and break none of its back bonds.", "reaction_energies_eV (negative is downhill)": [{"reaction": "1/2 F₂(g) → F(surface)", "mean_from_the_starting_surface": {"r²SCAN+rVV10": -3.19, "RPBE": -2.43, "rev-vdW-DF2": -2.81}, "methods_on_its_sign": "they agree"}, {"reaction": "F(g) → F(surface)", "mean_from_the_starting_surface": {"r²SCAN+rVV10": -4.06, "RPBE": -3.41, "rev-vdW-DF2": -3.98}, "methods_on_its_sign": "they agree"}, {"reaction": "HF(g) → F(surface) + 1/2 H₂(g)", "mean_from_the_starting_surface": {"r²SCAN+rVV10": -0.38, "RPBE": 0.27, "rev-vdW-DF2": -0.1}, "methods_on_its_sign": "they disagree, though the two with dispersion agree"}], "taking_off_an_atom": {"about": "The energy to take one atom of the surface into the gas, alone or with ligands from within 5 Å. PET-MAD-S ranked up to 12 unlike atoms that have enough within that reach, mostly with only their own and the nearest others, and DFT relaxed what the easiest of those left behind. That had no further search, so each value is an upper bound on its reaction's energy in this cell. A lone atom was taken from a modified site. Bonds and moves are net changes, since a like atom can drop into the hole. Only these products were tried.", "from_this_surface": [{"leaves_as": "Cu(g)", "its_unpaired_electrons_in_r²SCAN+rVV10": 1, "energy_eV": {"r²SCAN+rVV10": 4.83, "RPBE": 3.42, "rev-vdW-DF2": 4.13}, "methods_on_the_sign": "they agree", "bonds_cut": {"Cu–Cu": 9, "Cu–F": 1}, "atoms_tried": 1, "largest_move_of_the_rest_Å": 0.14}, {"leaves_as": "CuF(g)", "its_unpaired_electrons_in_r²SCAN+rVV10": 0, "energy_eV": {"r²SCAN+rVV10": 4.78, "RPBE": 3.02, "rev-vdW-DF2": 3.92}, "methods_on_the_sign": "they agree", "bonds_cut": {"Cu–Cu": 9, "Cu–F": 3}, "its_ligands": "It had none of its 1 ligand, and took 1 from other atoms.", "atoms_tried": 3, "largest_move_of_the_rest_Å": 0.12}], "from_the_starting_surface": [{"leaves_as": "Cu(g)", "its_unpaired_electrons_in_r²SCAN+rVV10": 1, "energy_eV": {"r²SCAN+rVV10": 5.08, "RPBE": 3.77, "rev-vdW-DF2": 4.41}, "methods_on_the_sign": "they agree", "bonds_cut": {"Cu–Cu": 9}, "atoms_tried": 1, "largest_move_of_the_rest_Å": 0.04}]}, "the_modified_layer": {"about": "All in r²SCAN+rVV10, as means over each group. For the surface's own atoms, two numbers are the values before and after the modification. Bonds are judged by distance. A back bond joins two of the starting surface's atoms, other than H and terminal groups, and counts as broken once it's 25% longer or another atom has gone into it. ICOHP (more negative for a stronger covalent bond, and not a bond energy) and the bond order ICOBI come from our DFT code's own, still provisional projection, and compare only between bonds of the same elements. Bader's charges are left out where their basins are in doubt. Löwdin's depend on the projection, and show only trends.", "added_atoms": [{"atoms": "1 F, bonded to 3 Cu, in an fcc hollow", "height_over_those_Å": 1.37, "Bader_charge_e": -0.72, "Löwdin_charge_e": -0.67, "F–Cu": {"length_Å": 2.05, "ICOHP_eV": -1.06, "ICOBI": 0.11}}], "lowest_and_highest_added_atom_over_the_starting_top_Å": [1.41, 1.41], "mean_distance_to_the_nearest_like_added_atom_Å": {"F": 8.72}, "the_surface's_atoms": [{"atoms": "3 Cu, bonded to 1 F of the added atoms", "rise_Å": 0.04, "Bader_charge_e": [-0.03, 0.19], "change_of_Löwdin_charge_e": 0.18, "back_bonds_an_atom": {"before": 9.0, "kept": 9.0}, "kept_back_bonds": {"to": "Cu", "length_Å": [2.513, 2.541], "ICOHP_eV": [-0.86, -0.78], "ICOBI": [0.123, 0.112]}}], "broken_back_bonds_in_the_cell": 0}, "levels_eV": {"work_function_before_and_after": {"r²SCAN+rVV10": [4.95, 5.15], "RPBE": [4.66, 4.87], "rev-vdW-DF2": [5.06, 5.28]}, "its_change": {"r²SCAN+rVV10": 0.2, "RPBE": 0.21, "rev-vdW-DF2": 0.22}}, "other_structures": {"others_that_r²SCAN+rVV10_relaxed_to_within_0.01_to_0.2_eV_a_cell": 2, "some_with_other_sites_or_bonds (which needn't be the next lowest)": [{"r²SCAN+rVV10_energy_above_this_one_eV_a_cell": 0.04, "added_atoms": "1 F bonded to 3 Cu, in an hcp hollow. Broken bonds of the surface's own: 0."}, {"r²SCAN+rVV10_energy_above_this_one_eV_a_cell": 0.15, "added_atoms": "1 F bonded to 3 Cu. Broken bonds of the surface's own: 20. New ones: 20."}]}, "structure": {"about": "Relaxed in r²SCAN+rVV10, in Cartesian Å, and without its 36 deepest atoms.", "cell": [[8.721, 0.0, 0.0], [-4.36, 7.553, 0.0], [0.0, 0.0, 28.0]], "added": ["F -2.18 6.29 11.60"], "others": ["Cu 5.78 4.97 10.23", "Cu -0.66 6.29 10.23", "Cu 1.42 0.06 10.23", "Cu 3.62 3.77 10.18", "Cu 5.82 2.50 10.18", "Cu 5.82 0.01 10.18", "Cu 1.46 2.53 10.18", "Cu 1.46 5.02 10.18", "Cu 7.98 1.26 10.18", "Cu 3.65 1.29 10.16", "Cu -0.71 3.74 10.16", "Cu 3.59 6.29 10.16", "Cu -1.46 7.54 8.17", "Cu -1.46 5.03 8.17", "Cu 5.09 3.79 8.17", "Cu 5.09 6.29 8.17", "Cu 0.70 6.29 8.17", "Cu 0.73 1.24 8.17", "Cu 5.08 1.25 8.14", "Cu 2.90 2.51 8.14", "Cu 0.72 3.77 8.14", "Cu 2.90 7.55 8.14", "Cu 7.26 2.51 8.14", "Cu 2.90 5.03 8.14"]}, "run_times": ["r²SCAN+rVV10 relaxation of the starting surface in our DFT code, with other functionals' single points (60 atoms): 831 s on 16 vCPUs (AMD EPYC).", "r²SCAN+rVV10 relaxations of a gas in our DFT code, with other functionals' single points, 6 runs (1 to 2 atoms): 29 to 1,851 s each on 8 vCPUs (AMD EPYC, Intel Xeon).", "relaxations with the treatment undone, on the learned potential PET-MAD-S (1.6): 25 s on 32 vCPUs (Intel Xeon 6975P-C).", "r²SCAN+rVV10 relaxations of the surfaces that products leave behind, in our DFT code, with other functionals' single points, 2 runs (59 atoms): 465 to 983 s each on 32 vCPUs (AMD EPYC).", "basin hopping on the learned potentials PET-MAD-XS and PET-MAD-S (1.6), 2 runs (61 atoms): 524 to 772 s each on 16 vCPUs (AMD EPYC).", "r²SCAN+rVV10 relaxations of a coverage's candidates in our DFT code, with other functionals' single points (61 atoms): 1,132 s on 32 vCPUs (AMD EPYC).", "relaxations with a learned potential, and not DFT (61 atoms): 1 s on one shared H100."]}